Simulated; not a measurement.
{"formula": "NdAuAs2", "space_group": "Pnma", "property": "Bader charges", "method": {"name": "r²SCAN, with Bader's analysis of the density", "program": "our DFT code", "known_error": "In our tests on ten compounds of lanthanides with 4f in the core, our DFT code's charge on the lanthanide was 0.03 to 0.08 e higher than VASP's, and no other element's differed by more."}, "notes": ["Sites are numbered by element in the order of the structure's list, and are given only where an element's atoms differ by 0.05 e or more.", "A Bader charge is not an oxidation state: in a salt it's usually smaller, and in an alloy it also counts how the atoms share the space.", "Our own script averages the atoms' charges, and gives any maximum of the density on a bond between two like atoms of a non-metal or metalloid to those atoms.", "Electrons between the atoms, as in an electride, count as an atom's unless the density has a maximum there.", "The values leave out spin–orbit coupling.", "The remaining notes are on the crystal's structure and ground state.", "Nd is calculated as trivalent, with its 4f electrons held in the core, so their moment and levels are left out. Its PAW file is pslibrary's, regenerated with an added f projector that was set by agreement with VASP.", "The ground state's values with spin–orbit coupling are our DFT code's without it, plus the changes that VASP finds in r²SCAN, since our DFT code can't add it with our PAW files that hold 4f electrons in the core."], "structure": {"cell": {"a": 20.925, "b": 4.044, "c": 4.148}, "sites": [["Nd", "4c", 0.1172, 0.25, 0.2211], ["Au", "4c", 0.2454, 0.25, 0.6646], ["As", "4c", 0.0024, 0.25, 0.6938], ["As", "4c", 0.3405, 0.25, 0.2287]], "relaxed_in": "r²SCAN", "starting_structure": "a calculated one from the Materials Project"}, "values": {"mean_charges_e": {"Nd": 1.65, "Au": -0.3, "As": -0.68}, "charges_of_unlike_sites_e": {"As1": -0.59, "As2": -0.77}, "mean_basin_volumes_Å3": {"Nd": 19.4, "Au": 20.1, "As": 24.1}}, "ground_state": {"method": "r²SCAN", "program": "our DFT code", "energy_above_hull_meV_per_atom": 42, "magnetic_order_without_4f_moments": "none"}, "run_times": {"this_property": ["Our DFT code, r²SCAN single point with Bader charges (16 atoms, 240 k-points): 31 s on 16 vCPUs (AMD EPYC)."]}}